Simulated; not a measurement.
{"formula": "BaSr7Co2Fe6O24", "space_group": "Amm2", "property": "orbital make-up of the electronic states", "method": {"name": "r²SCAN+U (U = 2.3 eV on Co and 2.5 eV on Fe), with Löwdin's projections of the states", "program": "our DFT code", "known_error": "In our tests on eleven compounds of Cr to Ni, VASP's U, which acts on other orbitals than our DFT code's, gave the d states 1 to 9 points more of the valence edge, in one made the lowest empty state another band's, and moved the d states' centre up by up to 0.4 eV and the anion's p down by up to 0.6 in the five where those were compared, while another choice of orbitals often changes a share by 10 to 60% of itself."}, "notes": ["Our DFT code projects the states on free atoms' orbitals, made orthogonal by Löwdin's method, and our own script averages over energy, so counts and shares are approximate.", "A shell's centre is the mean energy of the middle 80% of its filled states, over all its element's atoms, and its marks are the means around their 10% and 90% points. Its count includes its share of the bonds, so a formally empty shell has one too.", "What a shell has below the lowest energy that is counted, as in the 2s bands of N, O and F, is left out, so its count can be short.", "Energies are from the Fermi level, and states are counted down to −12 eV, or −17 for Ba 5p. A shell may have gaps between its marks, so its centre is a mean and needn't be a level. Weight in a distant band can pull a mark far out, and the centre too.", "The U lowers the filled states of the shell that it acts on and raises the empty ones, so these figures depend on its size.", "Densities of states are of both spins, and are converged to about 5%, except beside narrow peaks and in dips. Those at the Fermi level are averaged over about 0.1 eV, so beside a steep edge they take in its tail.", "The rest of the states lies in shells that aren't named, such as most elements' outer s, or in no orbital, as between the atoms. Most metals' empty p shells aren't projected on, so their neighbours' counts and shares take in part of that weight.", "The empty d shells of Ba and Sr are projected on for the shares, and not for the counts.", "The d shells of Ba and Sr are wide enough to take in part of the neighbours' states, so their weight at the Fermi level can be too high.", "These states are calculated without spin–orbit coupling, which would split Ba 5p.", "The remaining notes are on the crystal's structure and ground state.", "r²SCAN+U can choose the wrong magnetic order, or give one to a crystal that really has none."], "caution": "The crystal's structure or ground state is in some doubt; see the notes after the results.", "structure": {"cell": {"a": 7.663, "b": 10.96, "c": 10.945}, "sites": [["Ba", "2a", 0, 0, -0.0014], ["Sr", "2a", 0, 0, 0.4982], ["Sr", "2b", 0.5, 0, 0.4979], ["Sr", "2b", 0.5, 0, 0.9979], ["Sr", "4d", 0, 0.2502, 0.2482], ["Sr", "4e", 0.5, 0.2501, 0.248], ["Co", "4c", 0.2511, 0, 0.2492], ["Fe", "4c", 0.2511, 0, 0.747], ["Fe", "8f", 0.2512, 0.2487, 0.4981], ["O", "2a", 0, 0, 0.2518], ["O", "2a", 0, 0, 0.7449], ["O", "2b", 0.5, 0, 0.2482], ["O", "2b", 0.5, 0, 0.7464], ["O", "4d", 0, 0.2463, 0.4979], ["O", "4e", 0.5, 0.2482, 0.4979], ["O", "8f", 0.2508, 0.1277, 0.3766], ["O", "8f", 0.2505, 0.1237, 0.623], ["O", "8f", 0.2542, 0.131, 0.1217], ["O", "8f", 0.2545, 0.1263, 0.8707]], "relaxed_in": "r²SCAN+U (U = 2.3 eV on Co and 2.5 eV on Fe)", "starting_structure": "a calculated one from the Materials Project"}, "values": {"filled_shells": {"Ba 5p": {"electrons_per_atom": 5.9, "centre_eV": -10.14, "lower_mark_eV": -10.2, "upper_mark_eV": -7.5}, "Co 3d": {"electrons_per_atom": 6.7, "centre_eV": -5.25, "lower_mark_eV": -7.3, "upper_mark_eV": -1.7}, "Fe 3d": {"electrons_per_atom": 5.6, "centre_eV": -5.92, "lower_mark_eV": -7.3, "upper_mark_eV": -2.3}, "O 2p": {"electrons_per_atom": 5.1, "centre_eV": -2.48, "lower_mark_eV": -5.5, "upper_mark_eV": -0.7}}, "states_at_the_fermi_level_per_eV_per_atom": 0.14, "mean_states_per_eV_per_atom_in_ranges_from_the_fermi_level": {"−1.5 to 0 eV": 0.75, "−0.3 to 0 eV": 0.27, "0 to 0.3 eV": 0.097, "0 to 1.5 eV": 0.18}, "shares_at_the_fermi_level_percent": {"O 2p": 82, "Fe 3d": 9, "Co 3d": 5, "Sr 4d": 1, "the rest": 4}, "states_at_the_fermi_level_per_eV_per_atom_of_its_element": {"Ba 5d": 0.004, "Sr 4d": 0.004, "Co 3d": 0.12, "Fe 3d": 0.083, "O 2p": 0.19}}, "ground_state": {"method": "r²SCAN+U", "program": "our DFT code", "energy_above_hull_meV_per_atom": 33, "magnetic_order": "ferromagnetic"}, "notes_on_the_results": {"notes": ["Within 1.5 eV of the Fermi level the density of states, per eV and atom and averaged over about 0.1 eV, is highest (1.19) at −1.30 eV. It stays above half of that from −2.78 to −0.53 eV, which reaches beyond those 1.5 eV. Within 1.5 eV of the Fermi level it is lowest (0.093) at +0.20 eV.", "The remaining notes are on the crystal's structure and ground state.", "The electrons with a U may settle in several states, and this is the lowest that a search found in this cell.", "The crystal comes out as a metal with its U, which suits insulators: a U favours moments, and an order of charges or orbitals that would open a gap can be missed."]}, "run_times": {"this_property": ["Our DFT code, r²SCAN+U single point with density of states, 2 runs (40 atoms, 5×5×5 k-mesh, 9×9×9 k-mesh for the density of states, spin-polarised): 15 to 21 min each on 16 vCPUs (AMD EPYC).", "Of these, the runs added for the analysis of the shells (methods run: r²SCAN+U) used 5.5 vCPU-hours.", "Of these, the runs added for the analysis of the Fermi level (methods run: r²SCAN+U) used 4.0 vCPU-hours.", "A calculation may also rest on runs that weren't added for it."]}}